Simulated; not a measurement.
{"formula": "GaAlAs2", "space_group": "I-42d", "property": "dielectric response", "method": {"name": "r²SCAN perturbation theory, at 0 K", "program": "dft", "known_error": "In our tests against measurements, in r²SCAN, electronic permittivities of main-group and closed-shell compounds were typically 4% too high (65 crystals), and static ones under 20 were 4% off (85, mostly measured at room temperature)."}, "notes": ["The indices and the reflectance, at normal incidence, hold well below the gap and above the vibrations, and the polarisability is by Clausius and Mossotti's relation. A single permittivity is a mean over directions, and the single index and the reflectance follow from the mean electronic permittivity. The principal indices are listed lowest first, and the birefringence is their spread.", "Tensors have x along a and y in the plane of a and b, and a Born tensor is that of the atom at its site's listed position, with a row for each direction of the field.", "The listed frequencies are harmonic, at Γ and transverse, with each degenerate set given once. Stability away from Γ wasn't calculated.", "The static permittivity is for a cell that keeps its shape, so it leaves out any part from a piezoelectric strain.", "The remaining notes are on the crystal's structure and ground state.", "The gap in r²SCAN is typically 20 to 30% too narrow, by our tests."], "caution": "Some of these results are doubtful; see the notes after them.", "values": {"static_permittivity": 11.7, "electronic_permittivity": 9.65, "ionic_permittivity": 2.02, "refractive_index": 3.11, "principal_refractive_indices": [3.106, 3.107, 3.107], "birefringence": 0.002, "reflectance_below_the_gap": 0.263, "electronic_polarisability_Å3_per_formula_unit": 16.2, "static_permittivity_tensor": [[11.7, 0, 0], [0, 11.7, 0], [0, 0, 11.7]], "electronic_permittivity_tensor": [[9.66, 0, 0], [0, 9.66, 0], [0, 0, 9.64]], "born_charges_e": [{"site": "Ga", "mean": 2.22, "tensor": [[2.21, -0.14, 0], [0.14, 2.21, 0], [0, 0, 2.25]]}, {"site": "Al", "mean": 2.1, "tensor": [[2.13, 0.17, 0], [-0.17, 2.13, 0], [0, 0, 2.04]]}, {"site": "As", "mean": -2.16, "tensor": [[-2.18, 0, 0], [0, -2.16, 0.06], [0, 0.14, -2.15]]}], "infrared_active_frequencies_cm-1": [91, 117, 131, 229, 248, 257, 336, 355, 355], "permittivity_that_each_adds": [0.0, 0.06, 0.04, 0.18, 0.33, 0.25, 0.04, 0.36, 0.76], "other_optical_frequencies_cm-1": [115, 197, 197, 219, 250, 365], "highest_polar_longitudinal_frequency_cm-1": 377}, "structure": {"cell": {"a": 5.672, "c": 11.349}, "sites": [["Ga", "4a", 0, 0, 0], ["Al", "4b", 0, 0, 0.5], ["As", "8d", 0.2501, 0.25, 0.125]], "relaxed_in": "r²SCAN", "starting_structure": "a calculated one from the Alexandria database"}, "ground_state": {"method": "r²SCAN", "program": "dft", "energy_above_hull_meV_per_atom": 4, "magnetic_order": "none"}, "notes_on_the_results": {"notes": ["The k-mesh may be coarse for the vibrations. It wasn't refined further, since a small error in their forces would change the static permittivity by under 4%.", "Of the 2.02 that the ions add to the mean permittivity, 0.76 comes from the vibration at 355 cm⁻¹ (kinetic energy 77% Al and 22% As), 0.36 from that at 355 cm⁻¹ (71% Al and 28% As) and 0.33 from that at 248 cm⁻¹ (53% As and 47% Ga). The lowest vibration that adds 0.1 or more is at 229 cm⁻¹ (66% Ga and 28% As), and adds 0.18. The polar vibrations' mean frequency, weighted by what each adds and taken over inverse squares, is 284 cm⁻¹. That leaves out those under 131 cm⁻¹, which together add only 0.06.", "The lowest optical vibration's kinetic energy is 50% As and 42% Ga, and the highest one's 87% Al and 11% As."]}, "run_times": {"this_property": ["r²SCAN DFPT Γ-point phonons, permittivity and Born charges with their ground state (8 atoms, 75 k-points, 7×7×7 k-mesh for the density and further k-points of its own for the field's response): 45 s on 16 vCPUs (AMD EPYC)."]}}